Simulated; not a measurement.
{"molecule": "Mo(CO)3(PMe3)", "what": "The cross section and rate for the ionisation of tricarbonyl(trimethylphosphine)molybdenum by electrons, with its polarisability, in the gas", "formula": "C6H9MoO3P", "ligands": {"CO": "carbonyl", "PMe3": "trimethylphosphine"}, "about": "Each species is calculated as one molecule in vacuum, in its lowest form found. Molecules are chosen to fill series, and some have never been made.", "series": ["The ions of M(CO)3(PMe3), in the gas", "The ions of Mo(CO)3L (L neutral), in the gas", "The ions of Mo(CO)ₙ(PMe3), in the gas"], "method": {"structure": "The lowest form found of the neutral, a singlet, from starts that the learned potential OrbMol-v2 proposed. It was relaxed in ωB97X-D3(BJ), in PySCF.", "cross_section": "The binary-encounter-Bethe (BEB) model of Kim and Rudd (Phys. Rev. A 50, 3954), a formula with no fitted constant, on the binding and kinetic energies of Hartree–Fock orbitals from PySCF 2.15.1. Those are in def2-TZVP. The level with the largest share (100%) of the orbital that ωB97X-D3(BJ)'s ion lacks is moved to ωB97M-V's vertical ionisation energy, as is any that lies above that, and the others keep Hartree–Fock's energies, which are often too deep. The rates depend strongly on those levels, so they're rougher than the peak. It's the total over all the ions that a collision gives, but leaves out excitation followed by autoionisation. Orbitals of like energies are listed together. Atoms beyond Ne have that basis uncontracted, and SBKJC core potentials, after Huo and Kim (Chem. Phys. Lett. 319, 576). Ionisation from those cores is left out.", "on_G₀W₀'s_levels": "The same sum, on ωB97X-D3(BJ)'s orbitals in that basis, with their binding energies from PySCF's G₀W₀ (density-fitted, by analytic continuation), and with no level moved. Each estimates a band of the photoelectron spectrum, without spin–orbit coupling, though beyond about 20 eV a real band often breaks up into satellites. Levels that DFT puts deeper than 40 eV only keep DFT's energies, and are marked so. A level's make-up is Löwdin's, in the free atoms' orbitals.", "dipole_and_polarisability": "ωB97M-V without its VV10 term, in PySCF, with all electrons in x2c-TZVPPall and diffuse functions. The polarisability is the electronic part alone, from the dipole in small static fields."}, "checks_against_measurements": ["On 1 measured peak cross section of a transition metal's compound, BEB on Hartree–Fock's levels is off by 0.30 Å² (2.0%), but that is too few to judge. BEB on G₀W₀'s levels is off by 9.7%.", "The rates, and the cross sections away from the peak, aren't checked.", "On 23 measured first photoelectron bands of transition metals' compounds (mostly closed shells), G₀W₀ is off by a mean of 0.25 eV (2.6%) and at most 0.7 eV, which passes the limit of 5% that was set beforehand. Their deeper levels aren't checked.", "On 16 measured polarisabilities (of hydrides, halides, three metallocenes and OsO4), ωB97M-V is off by a mean of 0.31 Å³ (3.6%), which passes the limit of 6% that was set beforehand, as do its trends. It had no case like this one, so this counts as unchecked."], "vertical_ionisation_energy_eV": {"ωB97M-V": 7.21, "PBE0-D3(BJ)": 7.4, "r²SCAN-D4": 7.45, "B2GP-PLYP-D3(BJ)": 7.58}, "Hartree–Fock_orbitals_[binding_eV,kinetic_eV,electrons]": [[7.9, 44.5, 2, "moved to the ionisation energy"], [8.1, 45.5, 4], [10.9, 26.3, 2], [13.3, 29.0, 4], [15.1, 32.3, 2], [15.4, 37.9, 2], [15.5, 49.2, 4], [15.7, 33.7, 2], [15.9, 46.1, 6], [16.4, 46.9, 6], [16.6, 26.1, 2], [16.7, 30.9, 2], [16.8, 44.5, 2], [17.2, 29.8, 2], [20.3, 29.7, 2], [20.5, 66.5, 4], [21.1, 60.6, 2], [26.2, 33.5, 4], [28.7, 24.7, 2], [39.4, 76.6, 6], [49.2, 49.0, 6], [80.2, 32.5, 2], [307.2, 436.0, 12], [560.5, 794.4, 6]], "BEB_cross_section_Å²": {"8 eV": 0.179, "10 eV": 1.34, "12 eV": 2.56, "15 eV": 4.45, "20 eV": 9.23, "30 eV": 17.1, "50 eV": 23.9, "70 eV": 25.6, "100 eV": 25.2, "200 eV": 20.5, "500 eV": 12.2, "1000 eV": 7.46}, "its_peak": {"eV": 78, "Å²": 25.7}, "BEB_rate_coefficient_for_Maxwellian_electrons_m³_per_s": {"kT = 2 eV": {"value": 1.4e-15, "with_the_methods'_highest_and_lowest_ionisation_energies": [1.3e-15, 1.4e-15]}, "kT = 3 eV": {"value": 7.8e-15, "with_the_methods'_highest_and_lowest_ionisation_energies": [7.3e-15, 7.8e-15]}, "kT = 5 eV": {"value": 3.9e-14, "with_the_methods'_highest_and_lowest_ionisation_energies": [3.8e-14, 3.9e-14]}, "kT = 10 eV": {"value": 1.8e-13, "with_the_methods'_highest_and_lowest_ionisation_energies": [1.8e-13, 1.8e-13]}}, "on_G₀W₀'s_levels": {"G₀W₀_levels_[binding_eV,kinetic_eV,electrons,make-up]": [[7.3, 47.6, 4, "68% Mo 4d, 20% O 2p"], [7.4, 48.0, 2, "66% Mo 4d, 22% O 2p"], [10.0, 28.2, 2, "50% P 3p"], [12.4, 29.7, 4, "60% C 2p"], [13.5, 53.2, 4, "40% O 2p, 23% C 2p"], [14.0, 37.9, 2, "47% C 2p, 25% H 1s"], [14.0, 42.3, 2, "40% C 2p, 26% O 2p"], [14.0, 48.8, 4, "49% O 2p, 34% C 2p"], [14.3, 41.9, 2, "41% C 2p, 34% O 2p"], [14.3, 50.6, 2, "44% O 2p, 30% C 2p"], [14.6, 42.6, 2, "41% C 2p, 40% O 2p"], [14.7, 28.3, 2, "58% C 2p, 34% H 1s"], [14.7, 49.5, 4, "56% O 2p, 34% C 2p"], [15.4, 26.1, 4, "56% C 2p, 27% H 1s"], [15.8, 24.9, 2, "53% C 2p, 26% H 1s"], [17.3, 67.6, 4, "48% O 2p, 22% C 2s"], [17.8, 60.0, 2, "40% O 2p, 22% C 2s"], [18.3, 27.1, 2, "34% C 2p, 23% P 3s"], [23.0, 34.4, 4, "52% C 2s, 36% H 1s"], [24.8, 24.3, 2, "41% C 2s, 24% P 3s"], [32.7, 77.4, 4, "58% O 2s"], [33.4, 78.2, 2, "58% O 2s"], [43.8, 49.2, 6, "96% Mo 4p", "DFT's"], [70.8, 32.9, 2, "94% Mo 4s", "DFT's"], [280.9, 435.4, 12, "99% C 1s", "DFT's"], [523.8, 793.7, 6, "100% O 1s", "DFT's"]], "BEB_cross_section_Å²": {"8 eV": 0.428, "10 eV": 1.72, "12 eV": 3.15, "15 eV": 5.77, "20 eV": 12.2, "30 eV": 21.2, "50 eV": 28.4, "70 eV": 30.0, "100 eV": 29.3, "200 eV": 23.4, "500 eV": 13.9, "1000 eV": 8.43}, "its_peak": {"eV": 74, "Å²": 30.0}, "BEB_rate_coefficient_for_Maxwellian_electrons_m³_per_s": {"kT = 2 eV": 1.9e-15, "kT = 3 eV": 1e-14, "kT = 5 eV": 5e-14, "kT = 10 eV": 2.2e-13}, "agreement": "Its first level, at 7.20 eV, is within 1% of ωB97M-V's vertical ionisation energy without its spin–orbit shift. Its peak is 17% above that on Hartree–Fock's levels, and its rate at kT = 3 eV is 31% above theirs."}, "in_ωB97M-V": {"dipole_moment_D": 7.34, "mean_polarisability_Å³": 23.4}, "atoms_in_ωB97X-D3(BJ)_Å": "Mo 0.000 0.000 0.000; C -0.145 -1.989 -0.220; O -0.133 -3.135 -0.322; C 0.997 -0.291 1.598; O 1.629 -0.431 2.563; C 1.665 -0.062 -0.927; O 2.694 -0.068 -1.466; C -0.639 3.244 1.642; P 0.318 2.429 0.317; C 2.032 2.827 0.777; C 0.030 3.538 -1.105; H -0.449 2.723 2.592; H -1.715 3.176 1.422; H -0.362 4.304 1.750; H 2.708 2.476 -0.016; H 2.289 2.292 1.702; H 2.167 3.909 0.926; H 0.276 4.583 -0.861; H -1.025 3.483 -1.415; H 0.655 3.209 -1.949", "run_times": ["ωB97X-D3(BJ) relaxations of a neutral species, with its vibrations, and its single points in four functionals and with spin–orbit coupling, and its ions at that structure, its Hartree–Fock orbitals and its dipole in small fields, in PySCF (20 atoms): 3,126 s on 16 vCPUs (AMD EPYC).", "ωB97X-D3(BJ) single points of a neutral and its cation, with the neutral's Hartree–Fock orbitals and G0W0 levels, in PySCF (20 atoms): 356 s on 16 vCPUs (Intel Xeon)."]}